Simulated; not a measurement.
{"formula": "C11H16Cl2CuN4", "space_group": "P-1", "property": "electric field gradients and quadrupole couplings", "method": {"name": "r²SCAN+rVV10", "program": "dft", "known_error": "In our tests on 74 crystals, none a known magnet or with a U, 83 quadrupole couplings lay typically 10% from the measured ones, but small ones can be far off, and in four salts with nearly degenerate d orbitals Fe's Mössbauer splittings were mostly 1.6 to 3 times too large."}, "notes": ["The gradients are for atoms at rest. Vzz is the tensor's principal value of largest size. A coupling is the size of eQVzz/h, for the isotope's tabulated quadrupole moment Q (Stone, IAEA, INDC(NDS)-0833, 2021). A site's number counts its element's sites in the structure's order.", "The gradients are those of the magnetic state, whose order, uneven filling of the orbitals or slight distortion can give a site a gradient or an asymmetry that the structure's symmetry forbids. Where it makes a site's atoms differ, the largest is given. An NQR line leaves out the hyperfine field of that order, which would split it.", "Our tests had no ²H, and no ¹⁴N in a molecule. Where water or a CH₃, NH₃ or NH₄ group turns, a measured coupling is an average, and can be far smaller.", "The remaining notes are on the crystal's structure and ground state.", "r²SCAN binds monovalent Cu in halides too weakly against divalent Cu and the metal, by 0.3 to 0.5 eV for each Cu atom in our tests against measurement. So it makes the real CuCl, CuBr and CuI unstable, and halides with less Cu too stable.", "Without a U, the gap in r²SCAN+rVV10 of a compound with moments on an open d shell can be several times too narrow.", "r²SCAN+rVV10 can choose the wrong magnetic order, or give one to a crystal that really has none."], "caution": "Some of these results are doubtful; see the notes after them.", "structure": {"cell": {"a": 8.645, "b": 8.741, "c": 9.554, "alpha": 80.71, "beta": 63.15, "gamma": 86.55}, "sites": [["N", "2i", 0.0609, 0.1352, 0.1824], ["N", "2i", 0.2248, 0.1422, 0.1615], ["N", "2i", 0.2397, 0.7163, 0.6392], ["N", "2i", 0.4008, 0.7137, 0.628], ["H", "2i", -0.004, 0.4108, 0.7017], ["H", "2i", 0.0381, 0.3924, 0.3576], ["H", "2i", 0.0681, 0.823, 0.0979], ["H", "2i", 0.0946, 0.4615, 0.156], ["H", "2i", 0.1605, 0.6908, 0.9606], ["H", "2i", 0.1895, 0.8925, 0.8934], ["H", "2i", 0.2159, 0.2528, 0.7139], ["H", "2i", 0.2559, 0.0971, 0.2512], ["H", "2i", 0.2861, 0.3742, 0.4212], ["H", "2i", 0.3385, 0.5745, 0.3571], ["H", "2i", 0.3856, 0.4474, 0.2173], ["H", "2i", 0.4271, 0.2562, 0.6925], ["H", "2i", 0.4017, 0.8095, 0.1614], ["H", "2i", 0.4388, 0.6723, 0.033], ["H", "2i", 0.4392, 0.8716, 0.9628], ["H", "2i", 0.4725, 0.8138, 0.5924], ["Cu", "2i", 0.1313, 0.9169, 0.6031], ["C", "2i", 0.0006, 0.5294, 0.7218], ["C", "2i", 0.0634, 0.1919, 0.0425], ["C", "2i", 0.0971, 0.8031, 0.9786], ["C", "2i", 0.1773, 0.5706, 0.6943], ["C", "2i", 0.2342, 0.236, 0.9302], ["C", "2i", 0.2971, 0.3004, 0.758], ["C", "2i", 0.3035, 0.4738, 0.716], ["C", "2i", 0.3343, 0.2006, 0.0114], ["C", "2i", 0.3823, 0.4581, 0.3312], ["C", "2i", 0.4448, 0.5711, 0.6731], ["C", "2i", 0.4764, 0.7874, 0.0394], ["Cl", "2i", 0.01, 0.1571, 0.5775], ["Cl", "2i", 0.3873, 0.9965, 0.3867]], "relaxed_in": "r²SCAN+rVV10", "starting_structure": "a measured one from the Crystallography Open Database"}, "values": {"sites": {"N1": {"Vzz_1e21_V_per_m2": 7.41, "asymmetry": 0.17, "isotope": "14N", "quadrupole_coupling_size_MHz": 3.66, "highest_NQR_line_MHz": 2.9}, "N2": {"Vzz_1e21_V_per_m2": -6.39, "asymmetry": 0.95, "isotope": "14N", "quadrupole_coupling_size_MHz": 3.16, "highest_NQR_line_MHz": 3.12}, "N3": {"Vzz_1e21_V_per_m2": 7.53, "asymmetry": 0.11, "isotope": "14N", "quadrupole_coupling_size_MHz": 3.72, "highest_NQR_line_MHz": 2.9}, "N4": {"Vzz_1e21_V_per_m2": -6.56, "asymmetry": 0.91, "isotope": "14N", "quadrupole_coupling_size_MHz": 3.24, "highest_NQR_line_MHz": 3.17}, "H1": {"Vzz_1e21_V_per_m2": 2.73, "asymmetry": 0.04, "isotope": "2H", "quadrupole_coupling_size_MHz": 0.189, "highest_NQR_line_MHz": 0.143}, "H2": {"Vzz_1e21_V_per_m2": 2.74, "asymmetry": 0.04, "isotope": "2H", "quadrupole_coupling_size_MHz": 0.19, "highest_NQR_line_MHz": 0.144}, "H3": {"Vzz_1e21_V_per_m2": 2.72, "asymmetry": 0.04, "isotope": "2H", "quadrupole_coupling_size_MHz": 0.188, "highest_NQR_line_MHz": 0.143}, "H4": {"Vzz_1e21_V_per_m2": 2.76, "asymmetry": 0.03, "isotope": "2H", "quadrupole_coupling_size_MHz": 0.19, "highest_NQR_line_MHz": 0.144}, "H5": {"Vzz_1e21_V_per_m2": 2.77, "asymmetry": 0.03, "isotope": "2H", "quadrupole_coupling_size_MHz": 0.191, "highest_NQR_line_MHz": 0.145}, "H6": {"Vzz_1e21_V_per_m2": 2.78, "asymmetry": 0.04, "isotope": "2H", "quadrupole_coupling_size_MHz": 0.192, "highest_NQR_line_MHz": 0.146}, "H7": {"Vzz_1e21_V_per_m2": 2.65, "asymmetry": 0.04, "isotope": "2H", "quadrupole_coupling_size_MHz": 0.183, "highest_NQR_line_MHz": 0.139}, "H8": {"Vzz_1e21_V_per_m2": 2.97, "asymmetry": 0.19, "isotope": "2H", "quadrupole_coupling_size_MHz": 0.205, "highest_NQR_line_MHz": 0.164}, "H9": {"Vzz_1e21_V_per_m2": 2.7, "asymmetry": 0.05, "isotope": "2H", "quadrupole_coupling_size_MHz": 0.187, "highest_NQR_line_MHz": 0.142}, "H10": {"Vzz_1e21_V_per_m2": 2.78, "asymmetry": 0.03, "isotope": "2H", "quadrupole_coupling_size_MHz": 0.192, "highest_NQR_line_MHz": 0.146}, "H11": {"Vzz_1e21_V_per_m2": 2.8, "asymmetry": 0.03, "isotope": "2H", "quadrupole_coupling_size_MHz": 0.194, "highest_NQR_line_MHz": 0.147}, "H12": {"Vzz_1e21_V_per_m2": 2.67, "asymmetry": 0.03, "isotope": "2H", "quadrupole_coupling_size_MHz": 0.185, "highest_NQR_line_MHz": 0.14}, "H13": {"Vzz_1e21_V_per_m2": 2.73, "asymmetry": 0.02, "isotope": "2H", "quadrupole_coupling_size_MHz": 0.189, "highest_NQR_line_MHz": 0.143}, "H14": {"Vzz_1e21_V_per_m2": 2.81, "asymmetry": 0.03, "isotope": "2H", "quadrupole_coupling_size_MHz": 0.194, "highest_NQR_line_MHz": 0.147}, "H15": {"Vzz_1e21_V_per_m2": 2.77, "asymmetry": 0.04, "isotope": "2H", "quadrupole_coupling_size_MHz": 0.191, "highest_NQR_line_MHz": 0.145}, "H16": {"Vzz_1e21_V_per_m2": 3.06, "asymmetry": 0.18, "isotope": "2H", "quadrupole_coupling_size_MHz": 0.212, "highest_NQR_line_MHz": 0.169}, "Cu": {"Vzz_1e21_V_per_m2": -9.59, "asymmetry": 0.27, "Vzz_axis": "at 83° to its shortest bond (to N)", "isotope": "63Cu", "quadrupole_coupling_size_MHz": 51.0, "highest_NQR_line_MHz": 25.8}, "C1": {"Vzz_1e21_V_per_m2": 1.06, "asymmetry": 0.64}, "C2": {"Vzz_1e21_V_per_m2": -1.98, "asymmetry": 0.59}, "C3": {"Vzz_1e21_V_per_m2": 0.95, "asymmetry": 0.4}, "C4": {"Vzz_1e21_V_per_m2": -2.08, "asymmetry": 0.62}, "C5": {"Vzz_1e21_V_per_m2": 0.87, "asymmetry": 0.09}, "C6": {"Vzz_1e21_V_per_m2": -1.19, "asymmetry": 0.82}, "C7": {"Vzz_1e21_V_per_m2": 0.81, "asymmetry": 0.2}, "C8": {"Vzz_1e21_V_per_m2": -2.3, "asymmetry": 0.2}, "C9": {"Vzz_1e21_V_per_m2": 1.06, "asymmetry": 0.57}, "C10": {"Vzz_1e21_V_per_m2": -2.38, "asymmetry": 0.24}, "C11": {"Vzz_1e21_V_per_m2": 1.09, "asymmetry": 0.54}, "Cl1": {"Vzz_1e21_V_per_m2": 11.3, "asymmetry": 0.63, "isotope": "35Cl", "quadrupole_coupling_size_MHz": 22.3, "highest_NQR_line_MHz": 11.9}, "Cl2": {"Vzz_1e21_V_per_m2": 11.3, "asymmetry": 0.29, "isotope": "35Cl", "quadrupole_coupling_size_MHz": 22.3, "highest_NQR_line_MHz": 11.3}}}, "ground_state": {"method": "r²SCAN+rVV10", "program": "dft", "energy_above_hull_meV_per_atom": 184, "magnetic_order": "antiferromagnetic", "kind_of_order_is_decided_in_this_method": false}, "notes_on_the_results": {"notes": ["By Löwdin's projections, Cu's d orbitals hold 9.37 electrons, and dxy + dx²−y² − (dxz + dyz)/2 − dz² is −0.54, with z along the axis of Vzz. These counts move charge from anions to cations, so they compare only between sites with like neighbours, and to about 0.03 electron. A positive imbalance makes Vzz more positive, but uneven p orbitals, which aren't counted, often outweigh it.", "Where the asymmetry is near 1, Vzz's sign and axis say little.", "The remaining notes are on the crystal's structure and ground state.", "The magnetic order is undecided, since the lowest states are too close to rank with confidence.", "The gap depends on the order: in r²SCAN+rVV10 and on the same k-points, another state, with a net moment of 1.0 μB per formula unit, has a gap that is 0.10 eV narrower."]}, "run_times": {"this_property": ["r²SCAN+rVV10 single point with electric field gradients (68 atoms, 72 k-points, spin-polarised): 3.2 min on 16 vCPUs (AMD EPYC).", "r²SCAN+rVV10 single point (68 atoms, 72 k-points, spin-polarised): 3.8 min on 16 vCPUs (AMD EPYC).", "Together these used 1.8 vCPU-hours."]}}